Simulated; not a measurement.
{"formula": "Rh8Zn", "space_group": "I4/mmm", "property": "plasma frequency and Fermi velocity", "method": {"name": "r²SCAN", "program": "The DFT code and BoltzTraP2 26.3.1", "known_error": "In our tests on 28 metals, its plasma frequencies missed the measured ones by 13% in the median and were mostly too high, most of all in the magnets Fe and FeSn, at 1.7 and 2.6 times the measured."}, "notes": ["BoltzTraP2 interpolated the bands from 7650 irreducible k-points. The sums over the Fermi surface are at 300 K, without spin–orbit coupling. The plasma frequency is Drude's, unscreened. All electrons are taken to have one mean free path λ, which isn't calculated. Correlations that make electrons heavier are left out.", "These are the figures of the magnetic order that is given, and can change much with that order."], "caution": "The crystal's structure or ground state is in some doubt; see the notes after the results.", "structure": {"cell": {"a": 8.076, "c": 3.802}, "sites": [["Rh", "8h", 0.3324, 0.3324, 0], ["Rh", "8i", 0.334, 0, 0], ["Zn", "2a", 0, 0, 0]], "relaxed_in": "r²SCAN", "starting_structure": "a calculated one from the Open Quantum Materials Database"}, "values": {"plasma_frequency_eV": 4.81, "rms_fermi_velocity_1e5_m_per_s": 3.15, "resistivity_times_mean_free_path_1e-16_ohm_m2": 7.52, "lowest_plasma_frequency_eV": 4.73, "highest_plasma_frequency_eV": 4.97, "resistivity_times_mean_free_path_along_best_axis_1e-16_ohm_m2": 6.91, "resistivity_times_mean_free_path_along_worst_axis_1e-16_ohm_m2": 7.87, "spin_polarisation_of_current_percent": 34}, "ground_state": {"method": "r²SCAN", "program": "dft", "energy_above_hull_meV_per_atom": 58, "magnetic_order": "ferromagnetic"}, "notes_on_the_results": {"notes": ["The plasma frequency is 4.73 eV in the ab plane and 4.97 along c, with a root mean square of 4.81.", "The resistivity times λ is 7.87 × 10⁻¹⁶ Ω m² in the ab plane and 6.91 along c, with a harmonic mean of 7.52.", "The mean plasma frequency is 3.93 eV for the majority spin and 2.77 eV for the minority spin, which add in squares. In these sums the two spins have 0.61 and 0.62 states per eV and atom, with root-mean-square velocities of 3.65 and 2.56 × 10⁵ m/s. With one relaxation time, the current's spin polarisation is 34%, in favour of the majority spin.", "The remaining notes are on the crystal's structure and ground state.", "DFT often gives a metal weak moments that the real one lacks, so this one's may not be real.", "The ground state leaves out spin–orbit coupling, which is strong on Rh, and can change or remove the moments, and with them the order and any gap."]}, "run_times": {"this_property": ["r²SCAN single point with band energies, 34 runs (9 atoms, 648 k-points, spin-polarised): from 14 s (bands at 78 k-points) to 39 s (bands at 320 k-points) on 16 vCPUs (AMD EPYC), summing to 13 min.", "BoltzTraP2, band interpolation and Boltzmann transport, 5 runs (9 atoms, 27 bands): from 12 s (78 irreducible k-points) to 85 s (2,730 irreducible k-points) on 4 vCPUs (AMD EPYC), summing to 2.6 min.", "BoltzTraP2, band interpolation and Boltzmann transport (9 atoms, 27 bands, 7,650 irreducible k-points): 5.7 min on 32 vCPUs (AMD EPYC).", "Together these used 6.8 vCPU-hours."]}}